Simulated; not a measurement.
{"formula": "CaIn2SnO6", "space_group": "R3", "property": "large polarons", "method": {"name": "r²SCAN, by Fröhlich's model and Feynman's solution of it, from the band masses, the Born charges and the vibrations at Γ", "program": "dft", "known_error": "In our tests on six simple semiconductors and halides, the electrons' coupling lay within 20% of the value that follows from measurements in five (listed by Devreese, arXiv:cond-mat/0004497) and was half of it in CuCl (whose measured phonon we took from memory), and holes, edges of d or f bands and compounds of Pb, Bi or Po weren't tested."}, "notes": ["Spin–orbit coupling is left out. Where an edge is made of the levels of In or Sn, other than s levels, it can change that carrier's mass severalfold, and the other values change with the mass.", "Masses are in electron masses, at the polar phonons' energy from each band edge, and α is the Fröhlich coupling. The model leaves out short-range forces, which can trap a carrier whatever its α.", "Here k is in the reciprocal vectors of the cell that is given.", "The remaining notes are on the crystal's structure and ground state.", "The gap of an oxide of Zn, Cd, In or tetravalent Sn in r²SCAN is often half the real one."], "values": {"electron_frohlich_coupling": 1.16, "electron_polaron_binding_meV": 81, "electron_polaron_mass_m_e": 0.34, "hole_frohlich_coupling": 5.35, "hole_polaron_binding_meV": 397, "hole_polaron_mass_m_e": null, "mean_longitudinal_polar_phonon_meV": 69}, "structure": {"cell": {"a": 5.53, "c": 14.744}, "sites": [["Ca", "3a", 0, 0, 0], ["In", "3a", 0, 0, 0.2156], ["In", "3a", 0, 0, 0.7206], ["Sn", "3a", 0, 0, 0.5128], ["O", "9b", 0.0118, 0.3579, 0.7827], ["O", "9b", 0.0635, 0.6897, 0.2755]], "relaxed_in": "r²SCAN", "starting_structure": "a calculated one from the Alexandria database"}, "ground_state": {"method": "r²SCAN", "program": "dft", "energy_above_hull_meV_per_atom": 35, "magnetic_order": "none"}, "notes_on_the_results": {"notes": ["ε∞ is 4.06 and ε₀ is 11.3, and 1/ε∞ − 1/ε₀, as a mean over directions, is 0.158. The longitudinal polar modes that screen most lie between 42 and 78 meV.", "Electrons, at Γ: the conductivity mass is 0.27, and α uses ⟨√m⟩² = 0.27. Summed over the polar modes, α is 1.16, and with a mean phonon of 69 meV the length √(ħ/2mω) is 14.4 Å. The polaron is bound by 80.9 meV, and its mass is 0.34.", "Holes, at a point near k = (0.53, −0.25, 0.44): the conductivity mass is 6.2, and α uses ⟨√m⟩² = 5.6. Summed over the polar modes, α is 5.35, and with a mean phonon of 68 meV the length √(ħ/2mω) is 3.2 Å. The polaron is bound by 397 meV, and its mass is 36. With the band's anisotropy, the coupling adds to the polaron's mass, to first order, as α = 6.20 would in a round band. By direction and band, the masses run from about 2.3 to 17 or more, so one mass stands for them only roughly. The polaron's mass counts as no value, since at so strong a coupling it rises steeply with any error in α, and the carrier may trap itself.", "Each band within 0.12 eV of an edge is calculated out to 0.4 Å⁻¹ from it, and interpolated smoothly between the calculated directions. The conductivity mass is from the carriers' mean squared speed in those bands, by Boltzmann's weights. Their kT is set to two fifths of the phonons' energy, so that a parabolic band's current would be carried at that energy.", "For the coupling and the range of masses, a band is taken as a parabola in each direction, which understates α and the polaron's mass where it flattens further out. Where it doesn't reach the phonons' energy, the parabola is fitted where it comes nearest to that, and is rough. In the coupling, a split-off band counts by its Boltzmann factor at 300 K, or is left out if it's over 0.04 eV away and flat in some direction. A polaron's mass is the conductivity mass times the factor that Feynman's whole solution gives for the ellipsoid that best fits its band."]}, "run_times": {"this_property": ["r²SCAN DFPT Γ-point phonons, permittivity and Born charges with their ground state (10 atoms, 5×5×5 k-mesh, further k-points of its own for the field's response): 52 s on 16 vCPUs (AMD EPYC).", "r²SCAN single point with band energies, 2 runs (10 atoms, 4×4×4 k-mesh): 9 s (bands at 1 k-point) and 27 s (bands at 77 k-points) on 4 vCPUs (Intel Xeon).", "r²SCAN single point with band energies (10 atoms, 4×4×4 k-mesh, bands at 393 k-points): 17 s on 16 vCPUs (Intel Xeon).", "Together these used 21 vCPU-minutes."]}}